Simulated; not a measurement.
{"formula": "Ba3MgGe2O8", "space_group": "P-3", "property": "relaxed structure and formation energy", "method": {"name": "r²SCAN", "program": "dft", "known_error": "On oxides and halides in our tests, it missed measured formation enthalpies by 0.07 eV per atom and volumes by 1% on average. Its competing phases and elements may have used any of our builds. Put on one zero, their energies agreed within 0.13 meV per atom in nine of ten, but about one magnetic run in fifty ended in another state."}, "notes": ["A learned potential took the relaxation's first steps, and DFT finished it. No distortion of lower symmetry was looked for, except any that an order of spins or orbitals brings, so the crystal may be unstable against one.", "The hull is built from a list of measured and predicted phases of these elements, in the same method. Most of those were relaxed by a learned potential and then loosely by DFT, which in a few left the potential's cell as it was.", "A label such as Ba1 counts that element's sites, in the structure's order.", "The formation energy is relative to bcc Ba, hcp Mg, diamond Ge and O₂ molecules.", "Our list of phases has no other structure of this formula, so none was compared.", "The gap in r²SCAN is typically 20 to 30% too narrow, by our tests."], "values": {"formation_energy_eV_per_atom": -2.679, "energy_above_hull_meV_per_atom": 6, "cohesive_energy_eV_per_atom": 5.42, "band_gap_eV": 4.73, "gap_is_direct": false, "least_direct_gap_eV": 4.78, "density_g_per_cm3": 5.62, "volume_Å3_per_atom": 14.99, "magnetic_order": "none", "dimensions_of_bonding": 3, "is_polar": false, "nearest_neighbours_Å": {"Ge–O": 1.72, "Mg–O": 2.09, "Ba–O": 2.52}, "neighbours": {"Ba1": "12 O (6 at 2.91 and 6 at 3.32 Å)", "Ba2": "9 O (3 at 2.80, 3 at 2.91 and 3 at 3.06 Å)", "Ba3": "10 O (1 at 2.52 and 9 at 2.84 to 3.17 Å) [1 more O at 3.78 Å]", "Mg1 and Mg2": "6 O at 2.09 to 2.16 Å [MgO₆ octahedron, angles 85 to 94°]", "Ge": "4 O at 1.72 to 1.78 Å [GeO₄ tetrahedron, angles 105 to 119°]", "O1, O3 and O4": "1 Ge at 1.76 to 1.78 Å, 1 Mg at 2.09 to 2.16 Å and 4 Ba at 2.80 to 3.17 Å", "O2": "1 Ge at 1.72 Å and 3 Ba (1 at 2.52, 1 at 2.91 and 1 at 3.32 Å)"}, "shortest_distances_of_other_pairs_Å": {"Ba–Ge": 3.22, "Ba–Mg": 3.48, "Mg–Ge": 3.85}, "lowest_mixture_of_other_formulas": [{"formula": "Ba2GeO4", "space_group": "P2_1/c", "share_of_atoms": 0.5, "formation_energy_eV_per_atom": -2.717, "structure_is_from": "the Materials Project"}, {"formula": "Ba2MgGe2O7", "space_group": "P-42_1m", "share_of_atoms": 0.429, "formation_energy_eV_per_atom": -2.601, "structure_is_from": "the Materials Project"}, {"formula": "MgO", "space_group": "Fm-3m", "share_of_atoms": 0.071, "formation_energy_eV_per_atom": -2.973, "structure_is_from": "the Materials Project"}], "energy_above_that_mixture_meV_per_atom": 6}, "structure": {"cell": {"a": 9.929, "c": 7.373}, "sites": [["Ba", "1a", 0, 0, 0], ["Ba", "2d", "1/3", "2/3", 0.0035], ["Ba", "6g", 0.0022, 0.3342, 0.6679], ["Mg", "1b", 0, 0, 0.5], ["Mg", "2d", "1/3", "2/3", 0.5148], ["Ge", "6g", 0.008, 0.3374, 0.2316], ["O", "6g", 0.0015, 0.8323, 0.677], ["O", "6g", 0.056, 0.3592, 0.0046], ["O", "6g", 0.162, 0.4964, 0.3491], ["O", "6g", 0.1633, 0.665, 0.699]], "relaxed_in": "r²SCAN", "before_relaxation": {"source": "a guess, made by putting other elements into another crystal's structure, and relaxing or resizing it with learned potentials", "space_group": "P-3", "cell": {"a": 9.947, "c": 7.384}, "sites": [["Ba", "1a", 0, 0, 0], ["Ba", "2d", "1/3", "2/3", 0.0041], ["Ba", "6g", 0.0018, 0.3347, 0.6714], ["Mg", "1b", 0, 0, 0.5], ["Mg", "2d", "1/3", "2/3", 0.5184], ["Ge", "6g", 0.0092, 0.3383, 0.2331], ["O", "6g", 0.0016, 0.8327, 0.6789], ["O", "6g", 0.0633, 0.365, 0.008], ["O", "6g", 0.1609, 0.4953, 0.3557], ["O", "6g", 0.1635, 0.6654, 0.7021]]}}, "notes_on_the_results": {"notes": ["Through its 12 O, Ba1 shares faces with 6 Ba and 2 Mg, edges with 6 Ge, and corners with 12 Ba. Through its 9 O, Ba2 shares faces with 3 Ba and 2 Mg, edges with 3 Ba and 3 Ge, and corners with 9 Ba and 3 Ge. Through its 10 O, Ba3 shares faces with 5 Ba, 3 Mg and 1 Ge, edges with 1 Ba and 3 Ge, and corners with 9 Ba and 1 Ge. Through its 6 O, each Mg shares faces with 8 Ba, and corners with 6 Ge. Through its 4 O, Ge shares a face with 1 Ba, edges with 5 Ba, and corners with 2 Ba and 3 Mg.", "The relaxed crystal is itself among the listed phases, one built by analogy with a form of Ba₃MgSi₂O₈.", "No moments survive from a start with parallel spins.", "The band gap is indirect, from a point near k = (0.64, −0.34, 0.05) to Γ. The least direct gap lies at Γ. Here k is in the reciprocal axes of the conventional cell."]}, "run_times": {"relaxation_and_ground_state": ["The learned potential PET-MAD, first guess at the structure, which DFT may not use (42 atoms): 17 s on 4 vCPUs (AMD EPYC).", "r²SCAN single point, 2 runs (42 atoms): 11 s (18 k-points, spin-polarised) and 18 s (80 k-points) on 16 vCPUs.", "r²SCAN relaxation (42 atoms, 18 k-points, 6 steps): 10 s on 16 vCPUs (AMD EPYC).", "r²SCAN single point with band energies, 3 runs (42 atoms, 18 k-points): from 9 s (bands at 20 k-points) to 11 s (bands at 22 k-points) on 16 vCPUs (AMD EPYC), summing to 30 s.", "Together these used 20 vCPU-minutes."]}}